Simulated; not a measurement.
{"formula": "TlAc2OsO8", "space_group": "P-1", "property": "relaxed structure and formation energy", "method": {"name": "r²SCAN", "program": "dft", "known_error": "On oxides and halides in our tests, it missed measured formation enthalpies by 0.07 eV per atom and volumes by 1% on average."}, "notes": ["The values with spin–orbit coupling rest on a further run, with no atom moved and the spins started along c. All the others leave it out.", "The hull is built from a list of measured and predicted phases of these elements, in the same method. Most of those were relaxed by a learned potential and then loosely by DFT, which in a few left the potential's cell as it was.", "In our tests the cohesive energies of 22 transition metals missed by 0.4 eV per atom on average, and a compound carries its elements' errors in proportion.", "Without spin–orbit coupling, which lowers free atoms of Tl, Pb, Bi and Po, the cohesive energy is too high.", "A label such as O1 counts that element's sites, in the structure's order.", "The formation energy is relative to hcp Tl, fcc Ac, hcp Os and O₂ molecules.", "Our list of phases has no other structure of this formula, so none was compared.", "Actinium has no stable isotope, so this crystal is radioactive.", "Its gap is called direct or indirect in the zone of the magnetic cell, which is twice as large as the crystal's primitive cell and folds its bands.", "The magnetic orders were compared without spin–orbit coupling, which is strong on Os, and can change which is lowest.", "r²SCAN can choose the wrong magnetic order, or give one to a crystal that really has none."], "caution": "Some of these results are doubtful; see the notes after them.", "structure": {"cell": {"a": 4.662, "b": 5.197, "c": 7.607, "alpha": 90.32, "beta": 95.42, "gamma": 93.06}, "sites": [["Tl", "1a", 0, 0, 0], ["Ac", "2i", 0.3793, 0.4854, 0.7289], ["Os", "1b", 0, 0, 0.5], ["O", "2i", 0.1498, 0.7076, 0.3894], ["O", "2i", 0.2144, 0.942, 0.7254], ["O", "2i", 0.2698, 0.3164, 0.0288], ["O", "2i", 0.2944, 0.2079, 0.4395]], "relaxed_in": "r²SCAN", "before_relaxation": {"source": "a calculated one from the Alexandria database", "space_group": "P-1", "cell": {"a": 4.76, "b": 5.2, "c": 7.728, "alpha": 91.12, "beta": 94.31, "gamma": 93.96}, "sites": [["Tl", "1a", 0, 0, 0], ["Ac", "2i", 0.3931, 0.4793, 0.7324], ["Os", "1b", 0, 0, 0.5], ["O", "2i", 0.1379, 0.7159, 0.3722], ["O", "2i", 0.205, 0.92, 0.7195], ["O", "2i", 0.282, 0.3136, 0.0257], ["O", "2i", 0.3028, 0.2163, 0.4479]]}}, "values": {"formation_energy_eV_per_atom": -2.098, "energy_above_hull_meV_per_atom": 47, "cohesive_energy_eV_per_atom": 5.43, "band_gap_eV": 0.35, "gap_is_direct": false, "least_direct_gap_eV": 0.45, "density_g_per_cm3": 8.85, "volume_Å3_per_atom": 15.27, "magnetic_order": "antiferromagnetic", "kind_of_order_is_decided_in_this_method": true, "net_moment_μB_per_formula_unit": 0.0, "formation_energy_with_spin_orbit_eV_per_atom": -2.092, "band_gap_with_spin_orbit_eV": 0.32, "dimensions_of_bonding": 3, "is_polar": false, "nearest_neighbours_Å": {"Os–O": 1.8, "Tl–O": 2.01, "Ac–O": 2.52}, "neighbours": {"Tl": "4 O (2 at 2.01 and 2 at 2.42 Å, the nearest two 180° apart) [TlO₄, flat, with angles of 84, 96 and 180°]", "Ac": "9 O at 2.52 to 2.96 Å", "Os": "6 O (2 at 1.80 and 4 at 1.93 Å) [OsO₆ octahedron, angles 87 to 93°]", "O1": "1 Os at 1.93 Å and 3 Ac (1 at 2.68, 1 at 2.69 and 1 at 2.96 Å)", "O2": "1 Os at 1.93 Å, 1 Tl at 2.42 Å and 2 Ac at 2.53 and 2.89 Å", "O3": "1 Tl at 2.01 Å and 2 Ac at 2.52 and 2.54 Å", "O4": "1 Os at 1.80 Å and 2 Ac at 2.57 and 2.61 Å"}, "shortest_distances_of_other_pairs_Å": {"Ac–Os": 3.38, "Tl–Ac": 3.74, "Ac–Ac": 3.76, "Tl–Os": 3.8}, "lowest_mixture_of_other_formulas": [{"formula": "Ac3Os2O10", "space_group": "C2/m", "share_of_atoms": 0.625, "formation_energy_eV_per_atom": -2.552, "structure_is_by_analogy": true}, {"formula": "Tl2O3", "space_group": "Ia-3", "share_of_atoms": 0.208, "formation_energy_eV_per_atom": -0.783, "structure_is_from": "the Materials Project"}, {"formula": "Ac2O2(O2)", "space_group": "C2/m", "share_of_atoms": 0.125, "formation_energy_eV_per_atom": -3.087, "structure_is_by_analogy": true}, {"formula": "O2", "space_group": "C2/m", "share_of_atoms": 0.042, "formation_energy_eV_per_atom": -0.028, "structure_is_from": "the Materials Project"}], "energy_above_that_mixture_meV_per_atom": 47}, "notes_on_the_results": {"notes": ["DFT reaches this structure both by itself and after a learned potential has taken the relaxation's first steps. No distortion of lower symmetry was looked for, except any that an order of spins or orbitals brings, so the crystal may be unstable against one.", "Through its 4 O, Tl shares edges with 2 Ac, and corners with 4 Ac and 2 Os. Through its 9 O, Ac shares faces with 1 Ac and 1 Os, edges with 1 Tl, 2 Ac and 1 Os, and corners with 2 Tl, 4 Ac and 2 Os. Through its 6 O, Os shares faces with 2 Ac, edges with 2 Ac, and corners with 2 Tl and 4 Ac.", "Spin–orbit coupling changes the gap by at most a third, and on average narrows the direct gaps by under a third of the least one, so the bands are taken not to be inverted by it.", "Without a U, the gap in r²SCAN of a compound with moments on an open d shell can be several times too narrow."]}, "run_times": {"relaxation_and_ground_state": ["The learned potential PET-MAD, first guess at the structure, which DFT may not use (12 atoms): 16 s on 4 vCPUs (AMD EPYC).", "r²SCAN single point, 3 runs (12 atoms): from 12 s (112 k-points, light settings) to 29 s (60 k-points, spin-polarised) on 4 vCPUs (AMD EPYC), summing to 66 s.", "r²SCAN single point, 16 runs (spin-polarised): from 8 s (12 atoms, 120 k-points, light settings) to 91 s (24 atoms, 112 k-points) on 16 vCPUs, summing to 5.9 min.", "r²SCAN relaxation, 2 runs (12 atoms, spin-polarised): 51 s (60 k-points, 8 steps) and 3.2 min (112 k-points, 12 steps) on 16 vCPUs.", "r²SCAN single point with band energies, 3 runs (24 atoms, spin-polarised): from 26 s (36 k-points, bands at 14 k-points) to 93 s (112 k-points, bands at 213 k-points) on 16 vCPUs (AMD EPYC), summing to 2.9 min.", "r²SCAN+SOC single point with band energies, 2 runs (24 atoms, 36 k-points): 7.2 min (bands at 14 k-points) and 21 min (with a search for the band edges over many further k-points) on 16 vCPUs.", "Together these used 11 vCPU-hours."]}}